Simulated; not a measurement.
{"step": "Ru(OH)* → Ru* + OH*", "face": "RuAl(100)", "about": "Part of a network of reactions for the thermal atomic layer deposition of RuAl on itself. The slab was cut from the crystal at rev-vdW-DF2's lattice (a = 2.993 Å), and is 8.8 Å thick, with its lowest 57% of atoms held and Al outermost. In rev-vdW-DF2 it had the lowest surface energy of 8 endings of 5 low-index faces that aren't polar, each in its smallest cell, at chemical potentials midway between those of the film's equilibria with its two neighbouring solids. In rev-vdW-DF2's tests of this slab with Cl, CO and an adatom, a finer k-mesh than the energies' moved an energy of adsorption by up to 0.02 eV (0.9%), a wider cell (where the site was the same) by 0.02 eV (0.9%), and more held layers by 0.02 eV (1.2%), where the percentages are of those energies' mean size.", "method": "Plane-wave PAW DFT in our DFT code. rev-vdW-DF2 made the structures and vibrations, from starts that learned potentials proposed, and r²SCAN+rVV10, optB88-vdW and RPBE are single points on those structures. optB88-vdW is close kin to rev-vdW-DF2, so their agreement shows little, and RPBE has no dispersion, so it binds large fragments too weakly. A star marks what is adsorbed. Each fragment is alone in its cell on a clean face, where a film that grows is crowded and rough. Energies are electronic, with no zero-point energy unless they say so. The slab is Al48Ru36, with its lowest 48 atoms held, in a cell of 1.07 nm² by 25 Å, with a dipole correction. Its k-mesh is 2×2 shifted for structures and 3×3 for energies, which are extrapolated from a Gaussian smearing of 0.2 eV. Each energy had a search for lower electronic states. rev-vdW-DF2's also tested for a magnet, and the other methods have spin only where it found one. Wavenumbers are with the slab held still, so by the reduced mass the stretch of a bond to one of its atoms is too low, by up to about half where that atom is much the lighter. Reactants and products are each at their lowest found, and apart, from runs that aren't among those timed here. Atoms count as bonded within 1.22 times the sum of their covalent radii plus 0.1 Å, and hollows of different stacking aren't told apart.", "search": "The learned potential PET-MAD began 18 scans and 40 guesses with the bonds half made, and refined the lowest, which it also tried at 24 other places. Another learned potential climbed from 32 copies of the lowest tops. DFT tried 1 of the lowest paths, and a lower one may exist. Moves between sites and conformers are taken to be faster than the step. One calculator jumped between all these structures, which is the likely cause of any warning on its trajectory's energy.", "known_errors": ["Against 15 barriers of small molecules on Ru, Rh, Ir and NiAl, derived from measurements (three are those of functionals that match molecular beams, one of them RPBE), the mean absolute error was 0.41 eV (46% of the mean size) in rev-vdW-DF2, 0.50 (55%) in r²SCAN+rVV10, 0.35 (39%) in optB88-vdW and 0.16 (18%) in RPBE. On average rev-vdW-DF2 put the 7 from the gas 0.56 eV (77%) too low, the 5 splittings on the surface 0.29 eV (31%) too low and the 3 recombinations 0.28 eV (22%) too high. In rev-vdW-DF2, 29 differences between them of over 0.2 eV (0.87 on average) were 58% off, and 86% had the right sign. So rev-vdW-DF2 missed our pass mark (0.2 eV and 25%, with differences under 50% off and 85% right in sign). RPBE met it. Trends between faces are barely tested. No measured case had a halogen, a precursor or a large ligand, or was on Mo or a silicide.", "In all 26 whole reactions that were checked against tabulated enthalpies (of metal halides, carbonyls and RuO₄), all four methods put the way from the gaseous precursor to the film too far uphill, by a mean 1.6 to 1.9 eV a molecule (47% to 57% of the mean size). Their spread doesn't show this error, and how it's shared among the steps is unknown.", "A random 162 steps were searched again on PET-MAD alone, about three times as hard and from another seed. In rev-vdW-DF2 its top was over 0.1 eV lower (about 14% of a typical barrier) in 24, and that much higher in 11. Only 10 of the lower ones were converged saddles that lead to the products, and those were at most 0.5 eV lower.", "As a test of the program alone, VASP made r²SCAN+rVV10 single points on the same structures for 1099 steps of smaller fragments without spin. Its barriers differed from our DFT code's by a mean 0.004 eV (0.6% of their mean size), and by at most 0.03."], "outcome": "The top is a saddle that was converged on DFT's forces, with a negative curvature along its mode. DFT relaxations from its two sides gave the structures before and after it. Those could stop at 0.05 eV/Å, so either may be a shelf and no true minimum.", "top_above_the_reactants_eV": {"rev-vdW-DF2": 0.21, "r²SCAN+rVV10": 0.23, "optB88-vdW": 0.15, "RPBE": 0.32, "range": "0.17 eV, 75% of their mean size (0.08 eV without RPBE)"}, "reaction_energy_eV": {"rev-vdW-DF2": -0.47, "r²SCAN+rVV10": -0.44, "optB88-vdW": -0.53, "RPBE": -0.36, "range": "0.17 eV, 38% of their mean size (0.09 eV without RPBE)", "signs": "agree"}, "rates": {"about": "By transition-state theory, at kT/h over the highest in free energy of the top and the two sides, with no tunnelling, diffusion or count of equivalent paths. Where two fragments meet, a constant is per site, and is to be multiplied by both coverages. The adsorbate's atoms vibrate harmonically on a rigid slab, with imaginary modes and those under 50 cm⁻¹ raised to that, which understates the entropy of what is loosely bound.", "°C": [200, 300, 400], "forward": {"rev-vdW-DF2_zero_point_change_to_the_top_eV": 0.01, "rev-vdW-DF2_prefactor_over_the_top_at_300_°C_per_s": "4.5e+11", "log10_rate_constant_per_s": {"rev-vdW-DF2": [9.3, 9.7, 10.0], "r²SCAN+rVV10": [9.0, 9.5, 9.8], "optB88-vdW": [9.9, 10.2, 10.4], "RPBE": [8.1, 8.7, 9.2], "range": [1.8, 1.5, 1.2], "range_without_RPBE": [0.9, 0.7, 0.6]}}, "backward": {"rev-vdW-DF2_zero_point_change_to_the_top_eV": -0.02, "rev-vdW-DF2_prefactor_over_the_top_at_300_°C_per_s": "6.6e+12", "log10_rate_constant_per_s": {"rev-vdW-DF2": [5.7, 7.0, 7.9], "r²SCAN+rVV10": [5.8, 7.1, 7.9], "optB88-vdW": [5.7, 7.0, 7.9], "RPBE": [5.8, 7.1, 7.9], "range": [0.1, 0.1, 0.0], "range_without_RPBE": [0.1, 0.1, 0.0]}}}, "in_rev-vdW-DF2": {"apart": {"Ru(OH)*": "Ru to 4 Al and 1 Ru", "Ru*": "Ru to 4 Al and 1 Ru", "OH*": "O to 2 Al"}, "along_the_path": {"before": {"eV_against_the_top_on_the_structures_mesh": -0.17, "parting_Ru1–O2_Å": 2.28, "bonded": "Ru to 4 Al and 1 Ru; O to 1 Al"}, "top": {"eV_against_the_top_on_the_structures_mesh": 0.0, "parting_Ru1–O2_Å": 2.86, "bonded": "Ru to 4 Al and 1 Ru; O to 1 Al"}, "after": {"eV_against_the_top_on_the_structures_mesh": -0.41, "parting_Ru1–O2_Å": 3.56, "bonded": "Ru to 4 Al and 1 Ru; O to 2 Al"}}, "at_the_top": {"bonds_to_the_slab_Å": {"Ru1–Al(s)": [2.41, 2.46, 2.46, 2.52], "Ru1–Ru(s)": [2.92], "O2–Al(s)": [1.83]}, "own_bonds_Å": {"O2–H3": 0.97}, "bader_charge_e": -2.66, "bader_charges_e": {"Ru1": -1.81, "O2": -1.37, "H3": 0.52}, "work_function_eV": {"clean": 3.36, "with_it": 3.64}, "d_band_centre_of_the_bonded_atoms_when_clean_eV": -1.24, "largest_move_of_a_slab_atom_Å": 0.26, "wavenumbers_cm-1": "126i 124 130 136 187 393 465 655 3665", "structure_Å": "Ru1 0.00 0.00 1.53; O2 -2.84 0.07 1.88; H3 -3.19 -0.63 2.46; Ru(s) -0.08 -0.05 -1.39; Al(s) -2.14 -0.40 0.26; Al(s) 0.32 -2.01 0.14; Al(s) -0.46 1.94 0.10; Al(s) 1.95 0.35 0.17"}}, "run_times": ["a search for a fragment's poses with the learned potential PET-MAD (87 atoms): 122 s on 16 vCPUs (AMD EPYC).", "a search for a step's saddles with the learned potential PET-MAD (87 atoms): 883 s on 16 vCPUs (AMD EPYC).", "rev-vdW-DF2 search for a saddle and its ends in our DFT code, with the learned potential PET-MAD choosing the steps (87 atoms): 410 s on 16 vCPUs (AMD EPYC).", "rev-vdW-DF2 relaxation of a slab in our DFT code (84 atoms): 28 s on 16 vCPUs (AMD EPYC).", "rev-vdW-DF2 single point on a slab in our DFT code, with a search for lower electronic states, 3 runs (84 to 87 atoms): 19 to 317 s each on 16 vCPUs (AMD EPYC).", "r²SCAN+rVV10 single point on a slab in our DFT code, with a search for lower electronic states, 2 runs (84 to 87 atoms): 89 to 176 s each on 16 vCPUs (AMD EPYC).", "optB88-vdW single point on a slab in our DFT code, with a search for lower electronic states, 2 runs (84 to 87 atoms): 40 to 42 s each on 16 vCPUs (AMD EPYC).", "RPBE single point on a slab in our DFT code, with a search for lower electronic states, 2 runs (84 to 87 atoms): 21 to 51 s each on 16 vCPUs (AMD EPYC).", "searches for saddles and their ends with a learned potential, and not DFT (87 atoms): 21 s on one shared H100.", "rev-vdW-DF2 force constants of an adsorbate by finite differences in our DFT code (87 atoms): 350 s on 16 vCPUs (AMD EPYC)."]}